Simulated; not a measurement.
{"formula": "Cs2Zn3PuF12", "space_group": "C2/m", "property": "electric field gradients and quadrupole couplings", "method": {"name": "r²SCAN+U (U = 1 eV on Pu)", "program": "dft", "known_error": "In our tests on 74 crystals, none a known magnet or with a U, 83 quadrupole couplings lay typically 10% from the measured ones, but small ones can be far off, and in four salts with nearly degenerate d orbitals Fe's Mössbauer splittings were mostly 1.6 to 3 times too large."}, "notes": ["The gradients are for atoms at rest. Vzz is the tensor's principal value of largest size. A coupling is the size of eQVzz/h, for the isotope's tabulated quadrupole moment Q (Stone, IAEA, INDC(NDS)-0833, 2021). A site's number counts its element's sites in the structure's order.", "Spin–orbit coupling is left out, which can move the gradients at and beside Pu. In our tests it moved some heavy elements' by next to nothing, and Bi's in Bi₂Se₃ by over half.", "The gradients are those of the magnetic state, whose order, uneven filling of the orbitals or slight distortion can give a site a gradient or an asymmetry that the structure's symmetry forbids. Where it makes a site's atoms differ, the largest is given. An NQR line leaves out the hyperfine field of that order, which would split it.", "The remaining notes are on the crystal's structure and ground state.", "r²SCAN+U can choose the wrong magnetic order, or give one to a crystal that really has none."], "caution": "Some of these results are doubtful; see the notes after them.", "structure": {"cell": {"a": 12.981, "b": 7.471, "c": 7.662, "beta": 123.69}, "sites": [["Cs", "4i", 0.3902, 0, 0.6977], ["Zn", "2a", 0, 0, 0], ["Zn", "4e", 0.25, 0.25, 0], ["Pu", "2c", 0, 0, 0.5], ["F", "4i", 0.0918, 0, 0.3331], ["F", "4i", 0.3062, 0, 0.0344], ["F", "8j", 0.1037, 0.1947, 0.0048], ["F", "8j", 0.1368, 0.2091, 0.6658]], "relaxed_in": "r²SCAN+U (U = 1 eV on Pu)", "starting_structure": "a calculated one from the Alexandria database"}, "values": {"sites": {"Cs": {"Vzz_1e21_V_per_m2": -0.42, "asymmetry": 0.93, "isotope": "133Cs", "quadrupole_coupling_size_MHz": 0.035, "highest_NQR_line_MHz": 0.007}, "Zn1": {"Vzz_1e21_V_per_m2": 6.91, "asymmetry": 0.22, "Vzz_axis": "towards a neighbouring F", "isotope": "67Zn", "quadrupole_coupling_size_MHz": 20.4, "highest_NQR_line_MHz": 6.06}, "Zn2": {"Vzz_1e21_V_per_m2": 7.54, "asymmetry": 0.19, "Vzz_axis": "towards a neighbouring F", "isotope": "67Zn", "quadrupole_coupling_size_MHz": 22.2, "highest_NQR_line_MHz": 6.62}, "Pu": {"Vzz_1e21_V_per_m2": null}, "F1": {"Vzz_1e21_V_per_m2": 5.48, "asymmetry": 0.41}, "F2": {"Vzz_1e21_V_per_m2": 8.51, "asymmetry": 0.24}, "F3": {"Vzz_1e21_V_per_m2": 8.34, "asymmetry": 0.16}, "F4": {"Vzz_1e21_V_per_m2": 4.48, "asymmetry": 0.49}}}, "ground_state": {"method": "r²SCAN+U", "program": "dft", "energy_above_hull_meV_per_atom": 36, "magnetic_order": "ferromagnetic", "kind_of_order_is_decided_in_this_method": false}, "notes_on_the_results": {"notes": ["In 10²¹ V/m², Vzz comes out as −67.6 (asymmetry 0.92) at Pu. That isn't given as a value, since the f shell may be partly filled, and this calculation can't be relied on for which of its orbitals are filled.", "Where the asymmetry is near 1, Vzz's sign and axis say little.", "The remaining notes are on the crystal's structure and ground state.", "The crystal's relaxation began in space group R-3m with 18 atoms in the primitive cell, and didn't keep that symmetry.", "The ground state's moments on plutonium are the spins alone, without the orbital moments that spin–orbit coupling brings. The real moments on plutonium, and their order, may be quite different, or they may vanish.", "The magnetic order is undecided, since the lowest states are too close to rank with confidence. The spins lie 7.5 Å or more apart and hardly couple, so they would be paramagnetic at all but the lowest temperatures.", "The electrons with a U may settle in several states, and this is the lowest that a search found in this cell. An order of f orbitals can distort a crystal far more here than it really does."]}, "run_times": {"this_property": ["r²SCAN+U single point with electric field gradients (18 atoms, 128 k-points, spin-polarised): 56 s on 16 vCPUs (Intel Xeon)."]}}